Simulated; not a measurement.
{"formula": "TiPdZn", "space_group": "P4/nmm", "property": "orbital make-up of the electronic states", "method": {"name": "r²SCAN, with Löwdin's projections of the states", "program": "our DFT code", "known_error": "In our tests on 61 crystals, our DFT code and VASP agreed within 0.05 eV on a centre and 1 point on a share nine times in ten, but another choice of orbitals often changes a share by 10 to 60% of itself, and typically moves a centre by 0.1 eV, or by 0.3 for an early metal's d and 0.7 for a metal's p."}, "notes": ["Our DFT code projects the states on free atoms' orbitals, made orthogonal by Löwdin's method, and our own script averages over energy, so counts and shares are approximate.", "A shell's centre is the mean energy of the middle 80% of its filled states, over all its element's atoms, and its marks are the means around their 10% and 90% points. Its count includes its share of the bonds, so a formally empty shell has one too.", "In our tests against measurement (in arXiv:1505.05245 and arXiv:2007.11150), r²SCAN put the d states of Zn and Cd 1.6 to 3.2 eV too high.", "Energies are from the Fermi level, and states are counted down to −12 eV, or −17 for Ti 3d and Zn 3d. A shell may have gaps between its marks, so its centre is a mean and needn't be a level. Weight in a distant band can pull a mark far out, and the centre too.", "Densities of states are of both spins, and are converged to about 5%, except beside narrow peaks and in dips. Those at the Fermi level are averaged over about 0.1 eV, so beside a steep edge they take in its tail."], "caution": "Some of these results are doubtful; see the notes after them.", "structure": {"origin_choice": 2, "cell": {"a": 3.139, "c": 9.072}, "sites": [["Ti", "2c", 0.25, 0.25, 0.0945], ["Pd", "2c", 0.25, 0.25, 0.7368], ["Zn", "2c", 0.25, 0.25, 0.4236]], "relaxed_in": "r²SCAN", "starting_structure": "a calculated one from the Open Quantum Materials Database"}, "values": {"filled_shells": {"Ti 3d": {"electrons_per_atom": 2.9, "centre_eV": -1.42, "lower_mark_eV": -4.0, "upper_mark_eV": -0.3}, "Pd 4d": {"electrons_per_atom": 9.4, "centre_eV": -3.73, "lower_mark_eV": -5.1, "upper_mark_eV": -2.4}, "Zn 3d": {"electrons_per_atom": 10.0, "centre_eV": -7.73, "lower_mark_eV": -8.2, "upper_mark_eV": -7.1}}, "states_at_the_fermi_level_per_eV_per_atom": 0.52, "mean_states_per_eV_per_atom_in_ranges_from_the_fermi_level": {"−1.5 to 0 eV": 0.75, "−0.3 to 0 eV": 0.54, "0 to 0.3 eV": 0.44, "0 to 1.5 eV": 0.67}, "shares_at_the_fermi_level_percent": {"Ti 3d": 48, "Pd 4d": 11, "the rest": 40}, "states_at_the_fermi_level_per_eV_per_atom_of_its_element": {"Ti 3d": 0.76, "Pd 4d": 0.18, "Zn 3d": 0.006}}, "ground_state": {"method": "r²SCAN", "program": "our DFT code", "energy_above_hull_meV_per_atom": 49, "magnetic_order": "none"}, "notes_on_the_results": {"notes": ["Within 1.5 eV of the Fermi level the density of states, per eV and atom and averaged over about 0.1 eV, is highest (1.42) at the upper end of that range. Within 1.5 eV of the Fermi level it is lowest (0.32) at +0.60 eV.", "The rest of the states lies in shells that aren't named, such as most elements' outer s, or in no orbital, as between the atoms. At the Fermi level it is so large that the named shells are a poor description. Most metals' empty p shells aren't projected on, so their neighbours' counts and shares take in part of that weight.", "The remaining notes are on the crystal's structure and ground state.", "The crystal lies 49 meV per atom above another structure of this formula, one built by analogy with a form of TiPtAl, in space group P6_3/mmc."]}, "run_times": {"this_property": ["Our DFT code, r²SCAN single point with density of states (6 atoms, 484 k-points, 3,528-point k-mesh for the density of states): 45 s on 4 vCPUs (Intel Xeon)."]}}